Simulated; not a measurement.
{"series": "A molecule breaks one of a surface atom's bonds (the proton's relay: none; the surface: Si(111), with one Cl on each top Si atom; the site: 1; the bond: to Cl; the atom's end groups: Cl; the atom's bonds to the solid: 3)", "what_changes": "the etchant", "about": "These values are gathered from the members' own records, and the series may have further members that aren't given here. A pair of members is compared in the methods that have both. The methods disagree on it if two put it in opposite orders, each by more than any stated margin, and it's otherwise too close to tell if one is within that margin. Signs are counted likewise. A percentage is null where the mean size is within the margin. Agreement between methods doesn't show that they're right.", "quantities": [{"quantity": "the barrier from the lowest earlier minimum on the surface to the saddle, in eV", "methods_and_checks": ["Plane-wave PAW DFT on slabs in VASP 6.6.1, with no zero-point terms. A learned potential proposed the structures, r²SCAN+rVV10 converged them, and any other method is a single point on those. Where 17 saddles from the same search were set against experiments, mostly for small molecules on silicon and metals, r²SCAN+rVV10's energy from the gas was off by 0.38 eV on average (70% of their mean size), and too low in 16. Against seven measured activation energies of eliminations from silanes, halodisilanes and germanes in the gas, r²SCAN+rVV10 with zero-point terms was off by 0.18 eV on average (8%), and missed our mark on the changes between like reactions (0.28 eV off, or about 100% of their mean size). On those molecules ωB97M-V (7%) and CCSD(T) (5%) met our marks. The highest step of one atom's removal didn't predict the measured activation energies of eight whole etches of Si and SiO₂, and missed our mark. Three of those, all by halogens or their atoms, had a stage for which no path to a stable product was found, and the other five were off by 0.8 eV on average (about 80%). These checks, and any counts of repeated searches, are from calculations in our DFT code, another code. The quickest 26 of 28 steps that were searched afresh in both codes had the same sort of outcome, though in one a search found only a part of the path. Their r²SCAN+rVV10 barriers and other energies differed by a mean 0.018 eV (under 2%), and by at most 0.05 eV but for two reaction energies (0.13 and 0.28 eV), whose searches probably found different products. The other 2 weren't compared. RPBE has no dispersion term, so can put a state that dispersion binds, as it does a large adsorbed molecule, far too high. The methods' agreement is therefore also counted without it. A value “on a cluster” is a hybrid's on the slab, corrected to the named method on a cluster that is cut from it, and so isn't independent of that hybrid's."], "members": [{"member": "HF", "note": "Its own record lists a doubt.", "r²SCAN+rVV10": 1.43, "CCSD(T) on a cluster": 1.77, "HSE06-D3(BJ)": 1.61, "rev-vdW-DF2": 1.32, "RPBE": 1.75, "ωB97M-V on a cluster": 1.61}, {"member": "H₂O", "r²SCAN+rVV10": 1.09, "CCSD(T) on a cluster": 1.29, "HSE06-D3(BJ)": 1.17, "rev-vdW-DF2": 1.01, "RPBE": 1.69, "ωB97M-V on a cluster": 1.18}, {"member": "MeOH", "r²SCAN+rVV10": 1.7, "CCSD(T) on a cluster": 1.8, "HSE06-D3(BJ)": 1.76, "rev-vdW-DF2": 1.57, "RPBE": 2.51, "ωB97M-V on a cluster": 1.71}, {"member": "NH₃", "r²SCAN+rVV10": 0.93, "CCSD(T) on a cluster": 1.1, "HSE06-D3(BJ)": 0.96, "rev-vdW-DF2": 0.89, "RPBE": 1.54, "ωB97M-V on a cluster": 1.05}], "agreement": {"margin": 0.03, "all methods but CCSD(T) on a cluster and RPBE and ωB97M-V on a cluster": {"on_each_member's_sign": {"agree": 4, "disagree": 0}, "on_each_pair's_order": {"agree": 6, "disagree": 0}}, "all methods": {"on_each_member's_sign": {"agree": 4, "disagree": 0}, "on_each_pair's_order": {"agree": 5, "disagree": 0, "too_close_to_tell": 1}}, "HSE06-D3(BJ) against r²SCAN+rVV10": {"on_each_member's_sign": {"agree": 4, "disagree": 0}, "on_each_pair's_order": {"agree": 6, "disagree": 0}, "mean_difference": 0.0875, "mean_absolute_difference_as_percent_of_the_mean_size": 6.8, "mean_absolute_difference_in_changes_between_members_as_percent_of_their_mean_size": 17.7}, "rev-vdW-DF2 against r²SCAN+rVV10": {"on_each_member's_sign": {"agree": 4, "disagree": 0}, "on_each_pair's_order": {"agree": 6, "disagree": 0}, "mean_difference": -0.09, "mean_absolute_difference_as_percent_of_the_mean_size": 7.0, "mean_absolute_difference_in_changes_between_members_as_percent_of_their_mean_size": 11.3}, "CCSD(T) on a cluster against r²SCAN+rVV10": {"on_each_member's_sign": {"agree": 4, "disagree": 0}, "on_each_pair's_order": {"agree": 5, "disagree": 0, "too_close_to_tell": 1}, "mean_difference": 0.203, "mean_absolute_difference_as_percent_of_the_mean_size": 15.7, "mean_absolute_difference_in_changes_between_members_as_percent_of_their_mean_size": 28.3}, "RPBE against r²SCAN+rVV10": {"on_each_member's_sign": {"agree": 4, "disagree": 0}, "on_each_pair's_order": {"agree": 6, "disagree": 0}, "mean_difference": 0.585, "mean_absolute_difference_as_percent_of_the_mean_size": 45.4, "mean_absolute_difference_in_changes_between_members_as_percent_of_their_mean_size": 55.8}, "ωB97M-V on a cluster against r²SCAN+rVV10": {"on_each_member's_sign": {"agree": 4, "disagree": 0}, "on_each_pair's_order": {"agree": 6, "disagree": 0}, "mean_difference": 0.1, "mean_absolute_difference_as_percent_of_the_mean_size": 7.8, "mean_absolute_difference_in_changes_between_members_as_percent_of_their_mean_size": 20.4}}}, {"quantity": "the largest rise on the whole way from the reactants to the products, any desorption included, in eV", "methods_and_checks": ["Plane-wave PAW DFT on slabs in VASP 6.6.1, with no zero-point terms. A learned potential proposed the structures, r²SCAN+rVV10 converged them, and any other method is a single point on those. Where 17 saddles from the same search were set against experiments, mostly for small molecules on silicon and metals, r²SCAN+rVV10's energy from the gas was off by 0.38 eV on average (70% of their mean size), and too low in 16. Against seven measured activation energies of eliminations from silanes, halodisilanes and germanes in the gas, r²SCAN+rVV10 with zero-point terms was off by 0.18 eV on average (8%), and missed our mark on the changes between like reactions (0.28 eV off, or about 100% of their mean size). On those molecules ωB97M-V (7%) and CCSD(T) (5%) met our marks. The highest step of one atom's removal didn't predict the measured activation energies of eight whole etches of Si and SiO₂, and missed our mark. Three of those, all by halogens or their atoms, had a stage for which no path to a stable product was found, and the other five were off by 0.8 eV on average (about 80%). These checks, and any counts of repeated searches, are from calculations in our DFT code, another code. The quickest 26 of 28 steps that were searched afresh in both codes had the same sort of outcome, though in one a search found only a part of the path. Their r²SCAN+rVV10 barriers and other energies differed by a mean 0.018 eV (under 2%), and by at most 0.05 eV but for two reaction energies (0.13 and 0.28 eV), whose searches probably found different products. The other 2 weren't compared. RPBE has no dispersion term, so can put a state that dispersion binds, as it does a large adsorbed molecule, far too high. The methods' agreement is therefore also counted without it. A value “on a cluster” is a hybrid's on the slab, corrected to the named method on a cluster that is cut from it, and so isn't independent of that hybrid's."], "members": [{"member": "HF", "note": "Its own record lists a doubt.", "r²SCAN+rVV10": 1.43, "CCSD(T) on a cluster": 1.77, "HSE06-D3(BJ)": 1.61, "rev-vdW-DF2": 1.32, "RPBE": 1.75, "ωB97M-V on a cluster": 1.61}, {"member": "H₂O", "r²SCAN+rVV10": 1.09, "CCSD(T) on a cluster": 1.29, "HSE06-D3(BJ)": 1.17, "rev-vdW-DF2": 1.01, "RPBE": 1.74, "ωB97M-V on a cluster": 1.18}, {"member": "MeOH", "r²SCAN+rVV10": 1.7, "CCSD(T) on a cluster": 1.8, "HSE06-D3(BJ)": 1.76, "rev-vdW-DF2": 1.57, "RPBE": 2.6, "ωB97M-V on a cluster": 1.71}, {"member": "NH₃", "r²SCAN+rVV10": 0.93, "CCSD(T) on a cluster": 1.1, "HSE06-D3(BJ)": 0.96, "rev-vdW-DF2": 0.89, "RPBE": 1.58, "ωB97M-V on a cluster": 1.05}], "agreement": {"margin": 0.03, "all methods but CCSD(T) on a cluster and RPBE and ωB97M-V on a cluster": {"on_each_member's_sign": {"agree": 4, "disagree": 0}, "on_each_pair's_order": {"agree": 6, "disagree": 0}}, "all methods": {"on_each_member's_sign": {"agree": 4, "disagree": 0}, "on_each_pair's_order": {"agree": 4, "disagree": 0, "too_close_to_tell": 2}}, "HSE06-D3(BJ) against r²SCAN+rVV10": {"on_each_member's_sign": {"agree": 4, "disagree": 0}, "on_each_pair's_order": {"agree": 6, "disagree": 0}, "mean_difference": 0.0875, "mean_absolute_difference_as_percent_of_the_mean_size": 6.8, "mean_absolute_difference_in_changes_between_members_as_percent_of_their_mean_size": 17.7}, "rev-vdW-DF2 against r²SCAN+rVV10": {"on_each_member's_sign": {"agree": 4, "disagree": 0}, "on_each_pair's_order": {"agree": 6, "disagree": 0}, "mean_difference": -0.09, "mean_absolute_difference_as_percent_of_the_mean_size": 7.0, "mean_absolute_difference_in_changes_between_members_as_percent_of_their_mean_size": 11.3}, "CCSD(T) on a cluster against r²SCAN+rVV10": {"on_each_member's_sign": {"agree": 4, "disagree": 0}, "on_each_pair's_order": {"agree": 5, "disagree": 0, "too_close_to_tell": 1}, "mean_difference": 0.203, "mean_absolute_difference_as_percent_of_the_mean_size": 15.7, "mean_absolute_difference_in_changes_between_members_as_percent_of_their_mean_size": 28.3}, "RPBE against r²SCAN+rVV10": {"on_each_member's_sign": {"agree": 4, "disagree": 0}, "on_each_pair's_order": {"agree": 5, "disagree": 0, "too_close_to_tell": 1}, "mean_difference": 0.63, "mean_absolute_difference_as_percent_of_the_mean_size": 48.9, "mean_absolute_difference_in_changes_between_members_as_percent_of_their_mean_size": 65.7}, "ωB97M-V on a cluster against r²SCAN+rVV10": {"on_each_member's_sign": {"agree": 4, "disagree": 0}, "on_each_pair's_order": {"agree": 6, "disagree": 0}, "mean_difference": 0.1, "mean_absolute_difference_as_percent_of_the_mean_size": 7.8, "mean_absolute_difference_in_changes_between_members_as_percent_of_their_mean_size": 20.4}}}, {"quantity": "the saddle's energy from the gas, in eV", "methods_and_checks": ["Plane-wave PAW DFT on slabs in VASP 6.6.1, with no zero-point terms. A learned potential proposed the structures, r²SCAN+rVV10 converged them, and any other method is a single point on those. Where 17 saddles from the same search were set against experiments, mostly for small molecules on silicon and metals, r²SCAN+rVV10's energy from the gas was off by 0.38 eV on average (70% of their mean size), and too low in 16. Against seven measured activation energies of eliminations from silanes, halodisilanes and germanes in the gas, r²SCAN+rVV10 with zero-point terms was off by 0.18 eV on average (8%), and missed our mark on the changes between like reactions (0.28 eV off, or about 100% of their mean size). On those molecules ωB97M-V (7%) and CCSD(T) (5%) met our marks. The highest step of one atom's removal didn't predict the measured activation energies of eight whole etches of Si and SiO₂, and missed our mark. Three of those, all by halogens or their atoms, had a stage for which no path to a stable product was found, and the other five were off by 0.8 eV on average (about 80%). These checks, and any counts of repeated searches, are from calculations in our DFT code, another code. The quickest 26 of 28 steps that were searched afresh in both codes had the same sort of outcome, though in one a search found only a part of the path. Their r²SCAN+rVV10 barriers and other energies differed by a mean 0.018 eV (under 2%), and by at most 0.05 eV but for two reaction energies (0.13 and 0.28 eV), whose searches probably found different products. The other 2 weren't compared. RPBE has no dispersion term, so can put a state that dispersion binds, as it does a large adsorbed molecule, far too high. The methods' agreement is therefore also counted without it. A value “on a cluster” is a hybrid's on the slab, corrected to the named method on a cluster that is cut from it, and so isn't independent of that hybrid's."], "members": [{"member": "HF", "note": "Its own record lists a doubt.", "r²SCAN+rVV10": 1.26, "CCSD(T) on a cluster": 1.65, "HSE06-D3(BJ)": 1.48, "rev-vdW-DF2": 1.19, "RPBE": 1.76, "ωB97M-V on a cluster": 1.48}, {"member": "H₂O", "r²SCAN+rVV10": 0.95, "CCSD(T) on a cluster": 1.19, "HSE06-D3(BJ)": 1.06, "rev-vdW-DF2": 0.9, "RPBE": 1.74, "ωB97M-V on a cluster": 1.08}, {"member": "MeOH", "r²SCAN+rVV10": 1.48, "CCSD(T) on a cluster": 1.61, "HSE06-D3(BJ)": 1.58, "rev-vdW-DF2": 1.38, "RPBE": 2.6, "ωB97M-V on a cluster": 1.53}, {"member": "NH₃", "r²SCAN+rVV10": 0.8, "CCSD(T) on a cluster": 0.98, "HSE06-D3(BJ)": 0.84, "rev-vdW-DF2": 0.77, "RPBE": 1.58, "ωB97M-V on a cluster": 0.94}], "agreement": {"margin": 0.03, "all methods but CCSD(T) on a cluster and RPBE and ωB97M-V on a cluster": {"on_each_member's_sign": {"agree": 4, "disagree": 0}, "on_each_pair's_order": {"agree": 6, "disagree": 0}}, "all methods": {"on_each_member's_sign": {"agree": 4, "disagree": 0}, "on_each_pair's_order": {"agree": 4, "disagree": 1, "too_close_to_tell": 1}}, "HSE06-D3(BJ) against r²SCAN+rVV10": {"on_each_member's_sign": {"agree": 4, "disagree": 0}, "on_each_pair's_order": {"agree": 6, "disagree": 0}, "mean_difference": 0.118, "mean_absolute_difference_as_percent_of_the_mean_size": 10.5, "mean_absolute_difference_in_changes_between_members_as_percent_of_their_mean_size": 23.4}, "rev-vdW-DF2 against r²SCAN+rVV10": {"on_each_member's_sign": {"agree": 4, "disagree": 0}, "on_each_pair's_order": {"agree": 6, "disagree": 0}, "mean_difference": -0.0625, "mean_absolute_difference_as_percent_of_the_mean_size": 5.6, "mean_absolute_difference_in_changes_between_members_as_percent_of_their_mean_size": 9.8}, "CCSD(T) on a cluster against r²SCAN+rVV10": {"on_each_member's_sign": {"agree": 4, "disagree": 0}, "on_each_pair's_order": {"agree": 5, "disagree": 1}, "mean_difference": 0.235, "mean_absolute_difference_as_percent_of_the_mean_size": 20.9, "mean_absolute_difference_in_changes_between_members_as_percent_of_their_mean_size": 35.7}, "RPBE against r²SCAN+rVV10": {"on_each_member's_sign": {"agree": 4, "disagree": 0}, "on_each_pair's_order": {"agree": 5, "disagree": 0, "too_close_to_tell": 1}, "mean_difference": 0.798, "mean_absolute_difference_as_percent_of_the_mean_size": 71.0, "mean_absolute_difference_in_changes_between_members_as_percent_of_their_mean_size": 79.6}, "ωB97M-V on a cluster against r²SCAN+rVV10": {"on_each_member's_sign": {"agree": 4, "disagree": 0}, "on_each_pair's_order": {"agree": 6, "disagree": 0}, "mean_difference": 0.135, "mean_absolute_difference_as_percent_of_the_mean_size": 12.0, "mean_absolute_difference_in_changes_between_members_as_percent_of_their_mean_size": 22.1}}}, {"quantity": "the adsorption energy, in eV", "methods_and_checks": ["Plane-wave PAW DFT on slabs in VASP 6.6.1, with no zero-point terms. A learned potential proposed the structures, r²SCAN+rVV10 converged them, and any other method is a single point on those. Where 17 saddles from the same search were set against experiments, mostly for small molecules on silicon and metals, r²SCAN+rVV10's energy from the gas was off by 0.38 eV on average (70% of their mean size), and too low in 16. Against seven measured activation energies of eliminations from silanes, halodisilanes and germanes in the gas, r²SCAN+rVV10 with zero-point terms was off by 0.18 eV on average (8%), and missed our mark on the changes between like reactions (0.28 eV off, or about 100% of their mean size). On those molecules ωB97M-V (7%) and CCSD(T) (5%) met our marks. The highest step of one atom's removal didn't predict the measured activation energies of eight whole etches of Si and SiO₂, and missed our mark. Three of those, all by halogens or their atoms, had a stage for which no path to a stable product was found, and the other five were off by 0.8 eV on average (about 80%). These checks, and any counts of repeated searches, are from calculations in our DFT code, another code. The quickest 26 of 28 steps that were searched afresh in both codes had the same sort of outcome, though in one a search found only a part of the path. Their r²SCAN+rVV10 barriers and other energies differed by a mean 0.018 eV (under 2%), and by at most 0.05 eV but for two reaction energies (0.13 and 0.28 eV), whose searches probably found different products. The other 2 weren't compared. RPBE has no dispersion term, so can put a state that dispersion binds, as it does a large adsorbed molecule, far too high. The methods' agreement is therefore also counted without it. A value “on a cluster” is a hybrid's on the slab, corrected to the named method on a cluster that is cut from it, and so isn't independent of that hybrid's."], "members": [{"member": "HF", "note": "Its own record lists a doubt.", "r²SCAN+rVV10": -0.17, "CCSD(T) on a cluster": -0.12, "HSE06-D3(BJ)": -0.13, "rev-vdW-DF2": -0.14, "RPBE": 0.01, "ωB97M-V on a cluster": -0.13}, {"member": "H₂O", "r²SCAN+rVV10": -0.14, "CCSD(T) on a cluster": -0.1, "HSE06-D3(BJ)": -0.11, "rev-vdW-DF2": -0.11, "RPBE": 0.05, "ωB97M-V on a cluster": -0.11}, {"member": "MeOH", "r²SCAN+rVV10": -0.22, "CCSD(T) on a cluster": -0.18, "HSE06-D3(BJ)": -0.19, "rev-vdW-DF2": -0.19, "RPBE": 0.09, "ωB97M-V on a cluster": -0.18}, {"member": "NH₃", "r²SCAN+rVV10": -0.13, "CCSD(T) on a cluster": -0.12, "HSE06-D3(BJ)": -0.12, "rev-vdW-DF2": -0.12, "RPBE": 0.04, "ωB97M-V on a cluster": -0.12}], "agreement": {"margin": 0.03, "all methods but CCSD(T) on a cluster and RPBE and ωB97M-V on a cluster": {"on_each_member's_sign": {"agree": 4, "disagree": 0}, "on_each_pair's_order": {"agree": 3, "disagree": 0, "too_close_to_tell": 3}}, "all methods": {"on_each_member's_sign": {"agree": 0, "disagree": 3, "too_close_to_tell": 1}, "on_each_pair's_order": {"agree": 0, "disagree": 3, "too_close_to_tell": 3}}, "HSE06-D3(BJ) against r²SCAN+rVV10": {"on_each_member's_sign": {"agree": 4, "disagree": 0}, "on_each_pair's_order": {"agree": 3, "disagree": 0, "too_close_to_tell": 3}, "mean_difference": 0.0275, "mean_absolute_difference_as_percent_of_the_mean_size": 16.7, "mean_absolute_difference_in_changes_between_members_as_percent_of_their_mean_size": 30.0}, "rev-vdW-DF2 against r²SCAN+rVV10": {"on_each_member's_sign": {"agree": 4, "disagree": 0}, "on_each_pair's_order": {"agree": 3, "disagree": 0, "too_close_to_tell": 3}, "mean_difference": 0.025, "mean_absolute_difference_as_percent_of_the_mean_size": 15.2, "mean_absolute_difference_in_changes_between_members_as_percent_of_their_mean_size": 20.0}, "CCSD(T) on a cluster against r²SCAN+rVV10": {"on_each_member's_sign": {"agree": 4, "disagree": 0}, "on_each_pair's_order": {"agree": 3, "disagree": 0, "too_close_to_tell": 3}, "mean_difference": 0.035, "mean_absolute_difference_as_percent_of_the_mean_size": 21.2, "mean_absolute_difference_in_changes_between_members_as_percent_of_their_mean_size": 40.0}, "RPBE against r²SCAN+rVV10": {"on_each_member's_sign": {"agree": 0, "disagree": 3, "too_close_to_tell": 1}, "on_each_pair's_order": {"agree": 0, "disagree": 3, "too_close_to_tell": 3}, "mean_difference": 0.213, "mean_absolute_difference_as_percent_of_the_mean_size": 128.8, "mean_absolute_difference_in_changes_between_members_as_percent_of_their_mean_size": 143.3}, "ωB97M-V on a cluster against r²SCAN+rVV10": {"on_each_member's_sign": {"agree": 4, "disagree": 0}, "on_each_pair's_order": {"agree": 3, "disagree": 0, "too_close_to_tell": 3}, "mean_difference": 0.03, "mean_absolute_difference_as_percent_of_the_mean_size": 18.2, "mean_absolute_difference_in_changes_between_members_as_percent_of_their_mean_size": 33.3}}}, {"quantity": "the reaction energy, in eV", "methods_and_checks": ["Plane-wave PAW DFT on slabs in VASP 6.6.1, with no zero-point terms. A learned potential proposed the structures, r²SCAN+rVV10 converged them, and any other method is a single point on those. Where 17 saddles from the same search were set against experiments, mostly for small molecules on silicon and metals, r²SCAN+rVV10's energy from the gas was off by 0.38 eV on average (70% of their mean size), and too low in 16. Against seven measured activation energies of eliminations from silanes, halodisilanes and germanes in the gas, r²SCAN+rVV10 with zero-point terms was off by 0.18 eV on average (8%), and missed our mark on the changes between like reactions (0.28 eV off, or about 100% of their mean size). On those molecules ωB97M-V (7%) and CCSD(T) (5%) met our marks. The highest step of one atom's removal didn't predict the measured activation energies of eight whole etches of Si and SiO₂, and missed our mark. Three of those, all by halogens or their atoms, had a stage for which no path to a stable product was found, and the other five were off by 0.8 eV on average (about 80%). These checks, and any counts of repeated searches, are from calculations in our DFT code, another code. The quickest 26 of 28 steps that were searched afresh in both codes had the same sort of outcome, though in one a search found only a part of the path. Their r²SCAN+rVV10 barriers and other energies differed by a mean 0.018 eV (under 2%), and by at most 0.05 eV but for two reaction energies (0.13 and 0.28 eV), whose searches probably found different products. The other 2 weren't compared. RPBE has no dispersion term, so can put a state that dispersion binds, as it does a large adsorbed molecule, far too high. The methods' agreement is therefore also counted without it. A value “on a cluster” is a hybrid's on the slab, corrected to the named method on a cluster that is cut from it, and so isn't independent of that hybrid's."], "members": [{"member": "HF", "note": "Its own record lists a doubt.", "r²SCAN+rVV10": -0.18, "CCSD(T) on a cluster": -0.12, "HSE06-D3(BJ)": -0.02, "rev-vdW-DF2": -0.11, "RPBE": -0.36, "ωB97M-V on a cluster": -0.12}, {"member": "H₂O", "r²SCAN+rVV10": 0.1, "CCSD(T) on a cluster": 0.14, "HSE06-D3(BJ)": 0.21, "rev-vdW-DF2": 0.14, "RPBE": 0.02, "ωB97M-V on a cluster": 0.15}, {"member": "MeOH", "r²SCAN+rVV10": 0.04, "CCSD(T) on a cluster": 0.03, "HSE06-D3(BJ)": 0.13, "rev-vdW-DF2": 0.04, "RPBE": 0.2, "ωB97M-V on a cluster": 0.07}, {"member": "NH₃", "r²SCAN+rVV10": 0.39, "CCSD(T) on a cluster": 0.39, "HSE06-D3(BJ)": 0.43, "rev-vdW-DF2": 0.39, "RPBE": 0.38, "ωB97M-V on a cluster": 0.4}], "agreement": {"margin": 0.03, "all methods but CCSD(T) on a cluster and RPBE and ωB97M-V on a cluster": {"on_each_member's_sign": {"agree": 3, "disagree": 0, "too_close_to_tell": 1}, "on_each_pair's_order": {"agree": 6, "disagree": 0}}, "all methods": {"on_each_member's_sign": {"agree": 1, "disagree": 0, "too_close_to_tell": 3}, "on_each_pair's_order": {"agree": 5, "disagree": 1}}, "HSE06-D3(BJ) against r²SCAN+rVV10": {"on_each_member's_sign": {"agree": 3, "disagree": 0, "too_close_to_tell": 1}, "on_each_pair's_order": {"agree": 6, "disagree": 0}, "mean_difference": 0.1, "mean_absolute_difference_as_percent_of_the_mean_size": 56.3, "mean_absolute_difference_in_changes_between_members_as_percent_of_their_mean_size": 21.5}, "rev-vdW-DF2 against r²SCAN+rVV10": {"on_each_member's_sign": {"agree": 4, "disagree": 0}, "on_each_pair's_order": {"agree": 6, "disagree": 0}, "mean_difference": 0.0275, "mean_absolute_difference_as_percent_of_the_mean_size": 15.5, "mean_absolute_difference_in_changes_between_members_as_percent_of_their_mean_size": 14.1}, "CCSD(T) on a cluster against r²SCAN+rVV10": {"on_each_member's_sign": {"agree": 3, "disagree": 0, "too_close_to_tell": 1}, "on_each_pair's_order": {"agree": 6, "disagree": 0}, "mean_difference": 0.0225, "mean_absolute_difference_as_percent_of_the_mean_size": 15.5, "mean_absolute_difference_in_changes_between_members_as_percent_of_their_mean_size": 14.1}, "RPBE against r²SCAN+rVV10": {"on_each_member's_sign": {"agree": 3, "disagree": 0, "too_close_to_tell": 1}, "on_each_pair's_order": {"agree": 5, "disagree": 1}, "mean_difference": -0.0275, "mean_absolute_difference_as_percent_of_the_mean_size": 60.6, "mean_absolute_difference_in_changes_between_members_as_percent_of_their_mean_size": 61.6}, "ωB97M-V on a cluster against r²SCAN+rVV10": {"on_each_member's_sign": {"agree": 4, "disagree": 0}, "on_each_pair's_order": {"agree": 6, "disagree": 0}, "mean_difference": 0.0375, "mean_absolute_difference_as_percent_of_the_mean_size": 21.1, "mean_absolute_difference_in_changes_between_members_as_percent_of_their_mean_size": 9.6}}}]}